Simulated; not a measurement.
{"formula": "CaMgSe2", "space_group": "R-3m", "property": "point defect", "of": {"defect": "La on Ca's site"}, "method": {"name": "HSE06 supercell at one k-point, with the atoms held where r²SCAN left them after a search in PBEsol, and corrected for its size", "program": "VASP 6.6.1, with our DFT code for the band gap and the permittivities, and pydefect 0.10.1 for the correction"}, "notes": ["Charges from +1 to −3 were calculated, in a supercell of 48 atoms whose images lie 10.7 Å apart. There, at one mean-value k-point, away from Γ, VASP relaxed 18 defect structures with PBEsol, and then, with r²SCAN, the best at each charge that the defect held. A relaxation stops, often at its first step in the second functional, once it is predicted to gain under 4 meV more in the first or 8 meV in the second, and that gain is counted. One that runs out of steps may have up to 50 meV left. The size correction (after Kumagai and Oba) uses a static permittivity of 13.6 to 13.7 by axis.", "VASP then ran HSE06 on five of the defect's structures and on the perfect cell, with the atoms held. Those are the states that were stable in r²SCAN or might become so, with any other spin that lay lowest in PBEsol but that neither of the two could hold, and the hybrid hasn't tested any other charge. The valence-band top is the perfect cell's highest level, moved by r²SCAN's step from its k-point to the true top, and the gap of 3.4 eV is HSE06's by our DFT code.", "Where La has a partly filled d or f shell, its levels are less sure, since its structures and spins come from semilocal functionals, and a hybrid too can misplace such a shell.", "Each charge's spin was chosen at a k-point that splits degenerate levels, and in PBEsol unless another came close there, so a higher one may be the true one. Only the nearest neighbours are listed, so longer bonds may be left out.", "The remaining notes are on the crystal's structure and ground state.", "The gap in r²SCAN is typically 20 to 30% too narrow, by our tests."], "caution": "Some of these results are doubtful; see the notes after them.", "values": {"host_band_gap_eV": 3.37, "stable_charges": null, "transition_levels": [{"charges": "+1/0", "above_valence_band_eV": null, "below_conduction_band_eV": null}, {"charges": "0/-1", "above_valence_band_eV": null, "below_conduction_band_eV": null}]}, "structure": {"cell": {"a": 4.034, "c": 19.771}, "sites": [["Ca", "3a", 0, 0, 0], ["Mg", "3b", 0, 0, 0.5], ["Se", "6c", 0, 0, 0.2433]], "relaxed_in": "r²SCAN", "starting_structure": "a calculated one from the Alexandria database"}, "ground_state": {"method": "r²SCAN", "program": "our DFT code", "energy_above_hull_meV_per_atom": 27, "magnetic_order": "none"}, "notes_on_the_results": {"notes": ["The study in r²SCAN has these doubts. At a charge of 0 the electron settles on La, whose empty 4f levels r²SCAN puts too low, so that charge's energy and levels aren't settled. The hybrid ran only on its structures, so a level beside a charge of 0 isn't settled here either.", "As the Fermi level rises through the gap, the defect's charge seems to go from +1 to 0, then −1. (+1/0) isn't settled, and came out 3.06 eV above the valence-band top and 0.31 eV below the conduction-band bottom. (0/−1) isn't settled, and came out 3.35 eV above the valence-band top and 0.01 eV below the conduction-band bottom.", "Counting from the valence-band top, the study from r²SCAN's energies, in the same gap, has (+1/0) at 2.93 eV. That study's energy at a charge of 0 isn't plain r²SCAN's, whose self-interaction tends to spread a carrier. The trapped electron's energy is taken from its orbital, as calculated in the same structure without that carrier. Not all of that study's levels are settled.", "At a charge of +1, it has 6 Se at 2.96 Å, where Ca had 6 Se at 2.93 Å. At a charge of 0, with one unpaired electron and 70% of the atoms' spin on one La, it has 6 Se at 2.99 to 3.02 Å, where Ca had 6 Se at 2.93 Å. At a charge of −1, with two unpaired electrons and 64% of the atoms' spin on one La, it has 6 Se at 3.04 Å, where Ca had 6 Se at 2.93 Å.", "With self-interaction taken out, the study in r²SCAN traps an electron 0.43 eV from the conduction-band bottom, at a charge of 0. Methods can differ by half an eV or more on such a carrier, even on one structure.", "No starting structure put a second electron into the first one's distortion, so a state with two may lie lower than any here, which would deepen its level or add one.", "HSE06 often makes so wide a gap too narrow, by a few tenths of an eV or, in the widest, by over 2 eV, so levels may lie further from one edge or both than is given, and one just inside the true gap may be missed."], "on_the_method": {"known_error": "Twenty donors' levels were 0.13 eV from measured ones on average, but the eight deeper than 0.1 eV were 0.3 off and the worst 1.2."}}, "run_times": {"this_property": ["Our DFT code, r²SCAN single point (4 atoms, 108 k-points): 3 s on 4 vCPUs (Intel Xeon).", "Our DFT code, HSE06 single point (4 atoms, 108 k-points): 6 s on 16 vCPUs (Intel Xeon).", "Our DFT code, r²SCAN single point with band energies (4 atoms, 196 k-points, bands at 4 k-points): 4 s on 4 vCPUs (Intel Xeon).", "Our DFT code, r²SCAN DFPT Γ-point phonons, permittivity and Born charges with their ground state (4 atoms, 108 k-points, further k-points of its own for the field's response): 26 s on 4 vCPUs (AMD EPYC).", "pydefect, finite-size charge corrections, 30 runs: 2 to 3 s each on 4 vCPUs (AMD EPYC), summing to 81 s.", "Its runs, timed or not, include those on the perfect crystal, and the semilocal search for the defect's structures."]}}